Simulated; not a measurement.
{"formula": "Pt5Se4", "space_group": "P2_1/c", "property": "relaxed structure and ground state", "method": {"name": "MS2", "program": "VASP 6.6.1", "in_general": "The crystal is relaxed with density functional theory in VASP, a plane-wave PAW code, using MS2, a meta-GGA functional, with spin. DFT starts from a learned potential's guess (PET-MAD or PET-OMat) where that lies near the starting structure, and from the starting structure too where the guess goes far. A few collinear magnetic orders are tried wherever a moment survives, and the relaxation keeps the starting symmetry unless such an order lowers it. All this is at 0 K, for perfectly ordered crystals, without zero-point energy, spin–orbit coupling, a Hubbard U or long-range dispersion forces. VASP gives the energies, forces and stresses, and our own optimiser moves the atoms and the cell, with the stress corrected for the finite cutoff. In our tests, runs on one structure settled in states up to 0.17 eV per atom apart, and volumes were up to 8% too small."}, "structure": {"cell": {"a": 6.542, "b": 4.634, "c": 11.098, "beta": 101.31}, "sites": [["Pt", "2a", 0, 0, 0], ["Pt", "4e", 0.2223, 0.1637, 0.6724], ["Pt", "4e", 0.3319, 0.6665, 0.0027], ["Se", "4e", 0.0895, 0.1357, 0.3614], ["Se", "4e", 0.4844, 0.5369, 0.3553]], "relaxed_in": "MS2", "starting_structure": "a measured one from the Crystallography Open Database", "before_relaxation": {"space_group": "P2_1/c", "cell": {"a": 6.577, "b": 4.61, "c": 11.122, "beta": 101.59}, "sites": [["Pt", "2a", 0, 0, 0], ["Pt", "4e", 0.223, 0.163, 0.674], ["Pt", "4e", 0.331, 0.67, 0.003], ["Se", "4e", 0.089, 0.132, 0.364], ["Se", "4e", 0.491, 0.532, 0.359]]}}, "values": {"volume_Å3_per_atom": 18.33, "density_g_per_cm3": 13.0, "formation_energy_eV_per_atom": -0.274, "band_gap_eV": 0.0, "magnetic_order": "none"}, "measured": ["Measured at an unlisted temperature: a = 6.577 Å, b = 4.610 Å, c = 11.122 Å and β = 101.59° (Matković and Schubert, Journal of the Less Common Metals, 1977; COD 9012387). The relaxed volume is 0.1% smaller. In the measured cell, the relaxed fractional coordinates put every atom within 0.06 Å of its measured place."], "notes_on_the_results": {"notes": ["Relaxed Pt₅Se₄: space group P2_1/c, 18 atoms in the primitive cell, 18.33 Å³ per atom, 13.00 g/cm³", "Neighbours: Pt1 has 2 Se at 2.43 Å and 4 Pt (2 at 2.66 and 2 at 2.67 Å). Pt2 has 4 Se at 2.43 to 2.59 Å and 2 Pt at 2.63 and 2.67 Å [PtSe₄, with angles of 77 to 164°; 1 more Se at 3.39 Å]. Pt3 has 3 Se (1 at 2.44, 1 at 2.48 and 1 at 2.49 Å) and 3 Pt (1 at 2.63, 1 at 2.66 and 1 at 2.70 Å). Se1 has 4 Pt (2 at 2.43, 1 at 2.44 and 1 at 2.59 Å). Se2 has 4 Pt at 2.44 to 2.56 Å.", "Formation energy: −0.274 eV per atom, from fcc Pt (space group Fm-3m) and trigonal Se (space group P3_121).", "Magnetism: no moments. No lower state came from starting with parallel spins.", "Band gap (MS2): none, so it is a metal. The density of states at the Fermi level, averaged over about 0.1 eV, is 0.31 per eV per atom."]}, "run_times": {"this_calculation": ["VASP, MS2 single point (18 atoms, 18 k-points, spin-polarised, light settings): 11 min on 4 vCPUs (AMD EPYC).", "VASP, MS2 single point, 3 runs (18 atoms): from 6.8 min (80 k-points, spin-polarised, light settings) to 17 min (150 k-points) on 16 vCPUs (AMD EPYC), summing to 32 min.", "The learned potential PET-OMat, finite-difference Hessian to precondition DFT's relaxation, 2 runs (18 atoms): 9 to 10 s each on 4 vCPUs.", "VASP, MS2 relaxation (18 atoms, 72 k-points, 4 steps): 31 min on 16 vCPUs (AMD EPYC).", "VASP, MS2 relaxation (18 atoms, 150 k-points, 3 steps): 9.3 min on 32 vCPUs (AMD EPYC).", "VASP, MS2 single point with band energies (18 atoms, 144 k-points, bands at 559 k-points): 91 min on 16 vCPUs (AMD EPYC).", "Together these used 47 vCPU-hours."]}}